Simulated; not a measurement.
{"title": "Cd in place of Ga, by its depth in GaAs(001)-c(4×4)β", "sort": "surface segregation", "process": "epitaxy on GaAs from the vapour, or its doping, pretreatment or contamination", "equation": "Cd (deep) + Ga (shallow) → Cd (shallow) + Ga (deep)", "surface": "GaAs(001)-c(4×4)β: blocks of three As dimers on a whole layer of As. It is clean.", "series": [{"series": "surface segregation, as the dopant changes (its sublattice: cation sites; crystal: GaAs; face: (001)-c(4×4)β; cover: none)", "what_changes": "the dopant", "here": "Cd"}, {"series": "surface segregation, as the face changes (dopant: Cd; its sublattice: cation sites; crystal: GaAs; cover: none)", "what_changes": "the face", "here": "(001)-c(4×4)β"}], "method": {"slab": "The slab has 14 atomic layers, and was built at the bulk's r²SCAN+rVV10 lattice constants. Its lowest two layers are held, as is the underside's ending of H on three dangling bonds in four. The top's reconstruction and cover were chosen, and weren't tested against others. The dopant was relaxed from the lattice's sites. No other form, such as an interstitial, was searched for. For this record DFT relaxed all but the 28 held atoms of the slab's 122 (CdGa₄₇As₆₂H₁₂), in a periodic cell of 11.30 by 11.30 Å at 90° (1.28 nm²) that is 32.5 Å high.", "dft": "Plane-wave PAW DFT in our DFT code, with a cutoff of 510 eV (around which the plane waves fade out), a 2×2 mesh of k-points shifted from Γ by 0.5 and 0.5 of a step, Gaussian smearing of 0.02 eV and a dipole correction. Structures were converged on r²SCAN+rVV10's own forces, to 0.03 eV/Å unless a doubt says otherwise, by our optimiser, in which a learned potential only chooses the next point. Each energy is then a single point with a search for lower electronic states, magnetic ones included. The values in HSE06-D3(BJ), rev-vdW-DF2 and RPBE are such single points on r²SCAN+rVV10's structures, and not those methods' own minima or saddles. RPBE has no dispersion term, so can put a state that dispersion binds, as it does a large adsorbed molecule, far too high.", "search": "Each slab was relaxed by DFT from the built lattice, with no search for rebuilt forms, so a lower form may exist."}, "known_errors": ["This sort of step missed our check against measurements. Against 6 measured segregation enthalpies on Si(001) and Ge(001), r²SCAN+rVV10 was off by 0.29 eV on average (53% of their mean size), and too low in 4. On the same structures the error was 0.30 eV (53%) in HSE06-D3(BJ), 0.26 eV (47%) in rev-vdW-DF2, 0.28 eV (51%) in RPBE. Of 9 differences over 0.3 eV between those cases, r²SCAN+rVV10 had the right sign in 8, and was off by 0.39 eV (72%) on average. The references are all one laboratory's, from growth that may not have reached equilibrium, and no compound was checked.", "On our structures, mostly of non-metals, VASP's single points repeated 133 of r²SCAN+rVV10's barriers to 0.008 eV on average (1% of their mean size), and 159 reaction energies to 0.012 eV (1%). A finer k-mesh moved such values by under 0.01 eV on average (under 1%), and by 0.17 eV at most.", "Segregation energies can depend more on the k-mesh than that average, where the dopant gives a carrier. A dopant can also give its carrier to the surface's own states, and its energy then needn't have levelled off by the deep reference's layer.", "Energies are electronic ones, extrapolated to no smearing, with no zero-point, thermal or entropy terms and no spin–orbit coupling. They hold for this slab and coverage, and the slab's size wasn't varied for this case."], "doubts": ["Some of these results are doubtful; see the notes after them."], "values": [{"quantity": "segregation energy to the third atomic layer", "definition": "The neutral slab's energy with the Cd atom there, less that with it in the ninth atomic layer, so it's negative where the shallower site is favoured. There is one Cd atom to 128 Å² of the face, so neither state is the dilute bulk's. Where a layer has several such sites, the lowest counts. A state whose carrier was spread out was also relaxed from the structure and moments of one in which it's trapped.", "eV": {"r²SCAN+rVV10": -0.46, "HSE06-D3(BJ)": -0.67, "rev-vdW-DF2": -0.2, "RPBE": -0.21}, "agreement": "The slab's 3 methods with dispersion agree on the sign, and span 0.47 eV, or 102% of r²SCAN+rVV10's value. RPBE, without dispersion, has the same sign as r²SCAN+rVV10."}, {"quantity": "segregation energy to the fifth atomic layer", "definition": "As for the value before, at this site.", "eV": {"r²SCAN+rVV10": -0.08, "HSE06-D3(BJ)": -0.13, "rev-vdW-DF2": 0.0, "RPBE": 0.04}, "agreement": "The slab's 3 methods with dispersion span 0.13 eV. RPBE, without dispersion, has the opposite sign to r²SCAN+rVV10."}, {"quantity": "segregation energy to the seventh atomic layer", "definition": "As for the value before, at this site.", "eV": {"r²SCAN+rVV10": -0.05, "HSE06-D3(BJ)": -0.06, "rev-vdW-DF2": -0.05, "RPBE": -0.05}, "agreement": "The slab's 3 methods with dispersion agree on the sign, and span 0.01 eV. RPBE, without dispersion, has the same sign as r²SCAN+rVV10."}], "notes": ["HSE06-D3(BJ)'s values are less sure, since the program warned of the state “Cd in the seventh atomic layer” (gap may close).", "In HSE06-D3(BJ) the total moment of the state “Cd in the ninth atomic layer” doesn't fit the number of electrons, since levels are partly filled over the k-points. A state with a gap may lie lower in that method."], "states": {"about": "All of these are r²SCAN+rVV10's, unless a key names another method. An atom's number is its place in the cell, and a bonded neighbour is any atom within about 1.3 times the sum of the covalent radii, which at a saddle can be a mere contact. Bader's charges are left out where their basins were doubtful, and on a slab with covalent bonds between like atoms, where their signs can mislead. Löwdin's are on another scale, and are too positive by the electrons that their orbitals miss, as their mean shows. Atoms' moments are Hirshfeld's. A slab's gap and edges are those of the whole thin slab at its k-points, surface states and underside included, so they aren't the material's own. Those points omit Γ, so they can overstate even the slab's gap, and serve only to compare states. The dipole is the whole cell's, and is positive where its positive end is on top.", "each": [{"state": "Cd in the third atomic layer", "formula": "CdGa₄₇As₆₂H₁₂", "forms_relaxed_by_dft": 3, "bonded_neighbours_Å": {"Cd18": "As25 2.60, As24 2.60, As7 2.61, As10 2.63"}, "loewdin_charges_e": {"Cd18": 1.27, "mean of all atoms": 0.03}, "moments_muB": {"cell": 1.0, "As7": 0.52}, "gap_eV": {"r²SCAN+rVV10": 0.3, "HSE06-D3(BJ)": 0.65}, "band_edges_from_the_vacuum_eV": {"r²SCAN+rVV10": {"highest_filled": -5.2, "lowest_empty": -4.91}, "HSE06-D3(BJ)": {"highest_filled": -5.37, "lowest_empty": -4.72}}, "dipole_e_Å": -0.35, "positions_Å": "As7 4.22 0.95 24.08; As10 7.18 4.40 23.95; Cd18 5.57 2.72 22.72; As24 7.05 1.30 21.11; As25 4.10 4.22 21.19"}, {"state": "Cd in the fifth atomic layer", "formula": "CdGa₄₇As₆₂H₁₂", "forms_relaxed_by_dft": 4, "bonded_neighbours_Å": {"Cd36": "As25 2.58, As43 2.58, As42 2.58, As28 2.60"}, "loewdin_charges_e": {"Cd36": 1.28, "mean of all atoms": 0.03}, "moments_muB": {"cell": 0.94}, "gap_eV": {"r²SCAN+rVV10": 0.01, "HSE06-D3(BJ)": 0.07}, "dipole_e_Å": -0.49, "positions_Å": "As25 4.04 4.03 21.44; As28 7.06 7.04 20.92; Cd36 5.41 5.41 19.74; As42 7.06 4.10 18.25; As43 4.10 7.05 18.24"}, {"state": "Cd in the seventh atomic layer", "formula": "CdGa₄₇As₆₂H₁₂", "forms_relaxed_by_dft": 4, "bonded_neighbours_Å": {"Cd52": "As42 2.58, As44 2.58, As60 2.58, As58 2.59"}, "loewdin_charges_e": {"Cd52": 1.28, "mean of all atoms": 0.03}, "moments_muB": {"cell": 0.69}, "gap_eV": {"r²SCAN+rVV10": 0.02, "HSE06-D3(BJ)": 0.09}, "dipole_e_Å": -0.55, "positions_Å": "As42 6.90 4.08 18.41; As44 9.94 7.12 18.40; Cd52 8.41 5.61 16.98; As58 9.89 4.13 15.45; As60 6.95 7.07 15.43"}, {"state": "Cd in the ninth atomic layer", "formula": "CdGa₄₇As₆₂H₁₂", "forms_relaxed_by_dft": 4, "bonded_neighbours_Å": {"Cd66": "As74 2.57, As72 2.57, As58 2.57, As56 2.58"}, "loewdin_charges_e": {"Cd66": 1.29, "mean of all atoms": 0.03}, "gap_eV": {"r²SCAN+rVV10": 0.0, "HSE06-D3(BJ)": 0.0}, "dipole_e_Å": -0.5, "positions_Å": "As56 6.95 1.31 15.56; As58 9.91 4.28 15.63; Cd66 8.47 2.79 14.10; As72 9.91 1.32 12.57; As74 6.95 4.24 12.62"}]}, "notes_on_the_results": {"doubts": ["In the deep reference the dopant's carrier is spread out, while with the dopant in some shallower sites it's trapped on one other atom. Those values include that trapping, which a hybrid tends to favour."]}, "run_times": ["r²SCAN+rVV10 relaxation in our DFT code, with the learned potential PET-MAD choosing the steps, 15 runs (122 atoms): 279 to 775 s each on 32 vCPUs (AMD EPYC, Intel Xeon).", "r²SCAN+rVV10 single point in our DFT code, with a search for lower electronic states, 15 runs (122 atoms): 189 to 1,713 s each on 32 vCPUs (AMD EPYC, Intel Xeon).", "rev-vdW-DF2 single point in our DFT code, with a search for lower electronic states, 4 runs (122 atoms): 140 to 365 s each on 32 vCPUs (AMD EPYC, Intel Xeon).", "RPBE single point in our DFT code, with a search for lower electronic states, 4 runs (122 atoms): 128 to 334 s each on 32 vCPUs (AMD EPYC, Intel Xeon).", "HSE06-D3(BJ) single point in our DFT code, with a search for lower electronic states (122 atoms): 2,143 s on 60 vCPUs (Intel Xeon).", "HSE06-D3(BJ) single point in our DFT code, with a search for lower electronic states, 3 runs (122 atoms): 40 to 50 s each on one H100."]}